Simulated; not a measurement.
{"material": "IrO₂ on SiGe(110)", "family": "metallic compounds on silicon and germanium", "design": {"semiconductor": "SiGe", "face": "(110)", "contact": "IrO2"}, "name": "IrO₂ on SiGe(110)", "semiconductor": "SiGe", "semiconductor_face": "(110)", "contact": "IrO2", "contact_structure": "rutile type", "contact_space_group": "P4_2/mnm", "spin": "none, so any magnetic order is left out", "terminating_element": null, "segregated_element": null, "method": "Periodic cells of alternating semiconductor and contact, each with two interfaces and its own orientation of the contact, which takes the strain. The learned potential PET-MAD chose each cell's endings and arrangement. Our DFT code then relaxed all but the semiconductor's middle in r²SCAN (PAW, 480 eV). A barrier joins r²SCAN's Fermi level to the bulk's HSE06 band edges through the electrostatic potential in that middle, with spin–orbit coupling in the valence edge. It and the interface energy are means of the cell's two interfaces. The interface energy is against the bulk semiconductor and the strained contact, whose strain energy is the learned potential's, at the chemical potentials given, which are in the middle of any range that is left free, and against the pure element for any added atoms. That with no reservoir has each cell at the potentials that favour it least, of those that the two crystals allow. A relaxation has settled once its forces are under 0.12 eV/Å and the next step promises under 0.03 eV, or once they are under 0.35 eV/Å and two steps have gained under 0.03 eV.", "check_against_measurements": {"summary": "This method failed its comparison with measurements on such contacts. Against published barriers of 12 compound contacts on Si and Ge, half of them sputtered nitrides and most with one reading, it was 0.30 eV off (root mean square). The difference between two contacts was 0.36 eV off, which is worse than the 0.26 eV of predicting none, and had the right sign in only 7 of 18 pairs that differ by 0.2 eV or more. Three of the nitrides, including the worst miss, had an amorphous layer at the interface, which the calculation lacks, but it fails without them too. SiGe and interface energies are unchecked. So these values are this method's, and aren't known to be a real contact's.", "properties": {}}, "notes": ["every interface is clean and at 0 K; the search lets the outer 3 to 4 Å of each crystal mix, which for a reactive metal can take up most or all of the contact, as that may be only 11 Å thick", "the search is short and can miss the lowest arrangement, and the barriers have no image lowering or band bending", "the k-mesh is shifted to leave out the zone's centre, so states at a band's very edge aren't sampled; a negative barrier means that the Fermi level lies in the band, and its size is rough", "VASP supplied the band edges' small steps from the k-mesh to the true extrema, and the spin–orbit shift", "SiGe is an ordered crystal, which stands for the alloy with equal parts"], "caution": "Some of these results are doubtful; see the notes after them.", "electron_barrier_eV": 0.34, "hole_barrier_eV": 0.69, "hse06_band_gap_eV": 1.03, "interface_energy_J_per_m2": -4.75, "interface_energy_with_no_reservoir_J_per_m2": -3.42, "values_are": "means over the cells", "cells_without_a_result": 0, "barrier_standard_error_eV": 0.47, "barrier_standard_error_is": "from the difference between a cell's two interfaces", "chemical_potentials_against_the_elements_eV": {"Si": 0.01, "Ge": 0.01, "Ir": -1.43, "O": -0.71}, "cells": [{"contact_face": "(100)", "contact_strains_percent": [1.3, 0.9], "area_angstrom2": 43.5, "formula": "Ge26Ir14O38Si29", "electron_barrier_eV": 0.34, "hole_barrier_eV": 0.69, "interface_energy_J_per_m2": -4.75, "rough_electron_barriers_at_the_semiconductors_upper_and_lower_faces_from_the_field_in_its_middle_eV": [0.81, -0.12], "k_mesh": [6, 4, 1], "largest_force_eV_per_angstrom": 0.088, "relaxation_settled": true, "thickest_mixed_layer_angstrom": 1.9, "contact_atoms": 52, "contact_atoms_over_3.6_angstrom_from_the_semiconductors": 22, "structure_from_the_learned_potential": {"lattice_angstrom": [[0.0, 5.545, 0.0], [-7.841, 0.0, 0.0], [-3.244, 2.471, 39.121]], "species": ["O", "O", "O", "O", "O", "O", "Ir", "Ir", "Ir", "O", "O", "O", "O", "O", "O", "Si", "Si", "Ge", "Ge", "O", "O", "Si", "Ge", "Si", "Ge", "Ge", "Ge", "Si", "Si", "Si", "Si", "Ge", "Ge", "Si", "Si", "Ge", "Ge", "Si", "Si", "Ge", "Ge", "Si", "Si", "Ge", "Ge", "Si", "Si", "Ge", "Ge", "Si", "Si", "Ge", "Ge", "Si", "Si", "Ge", "Ge", "Si", "Si", "Ge", "Ge", "Ge", "Si", "Ge", "Si", "Si", "Ge", "Ge", "Si", "O", "O", "O", "O", "Si", "O", "Si", "O", "Si", "Ir", "Ir", "O", "O", "O", "O", "O", "O", "Ir", "Ir", "Ir", "O", "O", "O", "O", "O", "O", "Ir", "Ir", "Ir", "O", "O", "O", "O", "O", "O", "Ir", "Ir", "Ir"], "cartesian_positions_angstrom": [[-0.066, 2.455, -18.043], [-5.279, 4.299, -18.036], [-2.7, 0.637, -18.011], [-0.046, 5.217, -17.51], [-2.698, 3.419, -17.508], [-5.321, 1.547, -17.448], [-0.878, 3.583, -16.697], [-6.086, 5.396, -16.658], [-3.481, 1.825, -16.62], [-4.228, 0.123, -15.722], [-1.71, 2.01, -15.716], [-6.91, 3.704, -15.708], [-7.062, 0.794, -15.128], [-1.739, 4.713, -15.094], [-3.998, 3.076, -15.05], [-3.464, 4.566, -14.802], [-0.52, 5.619, -14.314], [-6.888, 2.565, -14.273], [-1.435, 2.064, -13.831], [-3.636, 5.067, -13.264], [-7.643, 4.832, -13.115], [-5.884, 2.717, -11.932], [-3.942, 4.11, -11.75], [-1.99, 2.798, -11.674], [-7.807, 4.056, -11.472], [-5.834, 1.407, -9.887], [-1.973, 1.346, -9.792], [-3.933, 5.527, -9.815], [-7.805, 5.618, -9.714], [-5.869, 2.774, -7.882], [-1.964, 2.779, -7.852], [-3.922, 4.163, -7.841], [-7.828, 4.159, -7.821], [-3.92, 0.006, -5.882], [0.004, 0.004, -5.871], [-5.877, 1.392, -5.901], [-1.957, 1.39, -5.886], [-1.96, 2.772, -3.921], [-5.881, 2.772, -3.921], [-3.921, 4.158, -3.921], [0.0, 4.158, -3.921], [0.0, 0.0, -1.96], [-3.921, 0.0, -1.96], [-1.96, 1.386, -1.96], [-5.881, 1.386, -1.96], [-5.881, 2.772, 0.0], [-1.96, 2.772, 0.0], [0.0, 4.158, 0.0], [-3.921, 4.158, 0.0], [-3.921, 0.0, 1.96], [0.0, 0.0, 1.96], [-5.881, 1.386, 1.96], [-1.96, 1.386, 1.96], [-1.96, 2.772, 3.921], [-5.881, 2.772, 3.921], [-3.921, 4.158, 3.921], [0.0, 4.158, 3.921], [-0.005, -0.013, 5.88], [-3.936, -0.037, 5.966], [-1.958, 1.415, 5.928], [-5.886, 1.355, 5.821], [-3.993, 4.052, 7.972], [-5.963, 2.569, 7.865], [-7.654, 4.278, 7.926], [-1.909, 2.905, 7.883], [-4.18, -0.036, 9.942], [-6.472, 0.65, 9.343], [-2.407, 1.447, 9.611], [-0.491, 0.976, 10.806], [-0.224, 2.324, 11.773], [-0.582, 5.322, 11.886], [-3.76, 5.001, 11.558], [-5.777, 3.431, 12.0], [-4.333, 3.822, 12.587], [-5.929, 0.886, 12.606], [-6.674, 2.278, 12.699], [-3.325, 2.552, 12.611], [-0.899, 5.004, 13.444], [-4.071, 0.761, 13.376], [-1.44, 2.811, 13.51], [-2.127, 0.498, 14.028], [-4.539, 4.429, 14.087], [-7.333, 2.618, 14.168], [-7.651, 5.376, 14.665], [-4.799, 1.664, 14.956], [-2.202, 3.38, 15.21], [-1.519, 5.159, 15.876], [-6.699, 1.455, 15.744], [-4.069, 3.3, 15.818], [-5.94, 3.104, 16.59], [-3.339, 4.957, 16.681], [-0.693, 1.309, 16.581], [-0.71, 4.069, 17.268], [-5.944, 0.317, 17.165], [-3.352, 2.181, 17.235], [-6.725, 4.225, 18.014], [-4.136, 0.539, 18.041], [-1.498, 2.382, 18.024], [-7.533, 2.596, 18.863], [-4.926, 4.436, 18.871], [-2.3, 0.733, 18.861], [-7.522, 5.36, 19.407], [-4.934, 1.676, 19.415], [-2.311, 3.498, 19.416], [-1.499, 5.135, 20.257], [-6.74, 1.472, 20.243], [-4.122, 3.302, 20.258]]}, "structure_relaxed_in_r2scan": {"lattice_angstrom": [[0.0, 5.545, 0.0], [-7.841, 0.0, 0.0], [-3.258, 2.465, 39.079]], "species": ["O", "O", "O", "O", "O", "O", "Ir", "Ir", "Ir", "O", "O", "O", "O", "O", "O", "Si", "Si", "Ge", "Ge", "O", "O", "Si", "Ge", "Si", "Ge", "Ge", "Ge", "Si", "Si", "Si", "Si", "Ge", "Ge", "Si", "Si", "Ge", "Ge", "Si", "Si", "Ge", "Ge", "Si", "Si", "Ge", "Ge", "Si", "Si", "Ge", "Ge", "Si", "Si", "Ge", "Ge", "Si", "Si", "Ge", "Ge", "Si", "Si", "Ge", "Ge", "Ge", "Si", "Ge", "Si", "Si", "Ge", "Ge", "Si", "O", "O", "O", "O", "Si", "O", "Si", "O", "Si", "Ir", "Ir", "O", "O", "O", "O", "O", "O", "Ir", "Ir", "Ir", "O", "O", "O", "O", "O", "O", "Ir", "Ir", "Ir", "O", "O", "O", "O", "O", "O", "Ir", "Ir", "Ir"], "cartesian_positions_angstrom": [[-0.041, 2.442, -18.001], [-5.259, 4.286, -18.012], [-2.687, 0.622, -17.988], [-0.03, 5.21, -17.494], [-2.687, 3.426, -17.486], [-5.303, 1.532, -17.451], [-0.876, 3.582, -16.678], [-6.068, 5.399, -16.653], [-3.476, 1.817, -16.621], [-4.212, 0.11, -15.73], [-1.696, 1.998, -15.734], [-6.918, 3.729, -15.657], [-7.056, 0.807, -15.12], [-1.728, 4.71, -15.075], [-3.989, 3.063, -15.03], [-3.46, 4.561, -14.802], [-0.511, 5.618, -14.314], [-6.921, 2.55, -14.278], [-1.468, 2.064, -13.843], [-3.654, 5.069, -13.263], [-7.627, 4.901, -13.077], [-5.893, 2.731, -11.937], [-3.959, 4.13, -11.753], [-2.017, 2.809, -11.673], [-7.828, 4.042, -11.488], [-5.85, 1.407, -9.893], [-1.983, 1.347, -9.8], [-3.946, 5.533, -9.812], [-7.816, 5.601, -9.724], [-5.876, 2.774, -7.89], [-1.965, 2.773, -7.859], [-3.926, 4.156, -7.851], [-7.834, 4.158, -7.819], [-3.921, -0.001, -5.888], [0.002, 0.002, -5.868], [-5.879, 1.391, -5.906], [-1.96, 1.391, -5.889], [-1.96, 2.772, -3.921], [-5.881, 2.772, -3.921], [-3.921, 4.158, -3.921], [0.0, 4.158, -3.921], [0.0, 0.0, -1.96], [-3.921, 0.0, -1.96], [-1.96, 1.386, -1.96], [-5.881, 1.386, -1.96], [-5.881, 2.772, 0.0], [-1.96, 2.772, 0.0], [0.0, 4.158, 0.0], [-3.921, 4.158, 0.0], [-3.921, 0.0, 1.96], [0.0, 0.0, 1.96], [-5.881, 1.386, 1.96], [-1.96, 1.386, 1.96], [-1.96, 2.772, 3.921], [-5.881, 2.772, 3.921], [-3.921, 4.158, 3.921], [0.0, 4.158, 3.921], [0.001, -0.019, 5.879], [-3.944, -0.026, 5.969], [-1.953, 1.417, 5.927], [-5.892, 1.362, 5.822], [-3.993, 4.057, 7.976], [-5.964, 2.577, 7.862], [-7.664, 4.295, 7.942], [-1.906, 2.902, 7.871], [-4.176, -0.021, 9.937], [-6.457, 0.664, 9.354], [-2.407, 1.468, 9.623], [-0.486, 0.972, 10.786], [-0.22, 2.294, 11.782], [-0.57, 5.312, 11.862], [-3.763, 4.983, 11.523], [-5.768, 3.41, 11.982], [-4.337, 3.83, 12.581], [-5.916, 0.868, 12.603], [-6.661, 2.261, 12.689], [-3.309, 2.576, 12.649], [-0.884, 5.002, 13.422], [-4.056, 0.772, 13.381], [-1.424, 2.812, 13.516], [-2.1, 0.501, 14.021], [-4.576, 4.439, 14.075], [-7.315, 2.612, 14.158], [-7.65, 5.37, 14.664], [-4.794, 1.663, 14.967], [-2.22, 3.41, 15.191], [-1.514, 5.154, 15.866], [-6.699, 1.456, 15.735], [-4.078, 3.313, 15.821], [-5.93, 3.084, 16.598], [-3.32, 4.947, 16.694], [-0.687, 1.294, 16.57], [-0.705, 4.043, 17.235], [-5.933, 0.302, 17.143], [-3.347, 2.175, 17.219], [-6.726, 4.215, 17.999], [-4.136, 0.535, 18.028], [-1.499, 2.376, 18.01], [-7.541, 2.589, 18.842], [-4.932, 4.441, 18.861], [-2.306, 0.741, 18.855], [-7.535, 5.358, 19.373], [-4.939, 1.681, 19.384], [-2.318, 3.504, 19.391], [-1.499, 5.131, 20.227], [-6.742, 1.462, 20.214], [-4.123, 3.295, 20.234]]}}], "notes_on_the_results": {"notes": ["at electron barriers under 0.13 eV the Fermi level is inside r²SCAN's own conduction band, whose electrons may hold the barrier up", "in its cell the two crystals have mixed, so the interface isn't abrupt: the barrier there is that of the mixed layer found, and not of the contact's own crystal and face, and the interface energy includes the heat of that reaction, as far as this thin cell and short search let it go", "the search could add or remove atoms at the chemical potentials given, as if from a reservoir, and the interface energy includes what that gained; had the two crystals been their only source, with pure elements left over, the same cells would give −3.42 J/m², or less if those elements reacted in turn"]}, "run_times": ["structure search with the learned potential PET-MAD (107 atoms): 491 s on 16 vCPUs (AMD EPYC).", "r²SCAN relaxation in our DFT code (107 atoms): 147 s on 16 vCPUs (Intel Xeon).", "r²SCAN single point in our DFT code (107 atoms): 343 s on 16 vCPUs (AMD EPYC)."]}